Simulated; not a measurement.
{"formula": "CaCrTi(PO4)3", "space_group": "R3c", "property": "effective masses", "method": {"name": "r²SCAN+U without spin–orbit coupling or phonons, as the bare bands' conductivity masses, averaged over each edge's carriers at 300 K", "program": "The DFT code and BoltzTraP2 26.3.1"}, "notes": ["A carrier's mass is the harmonic mean over directions.", "The distance to the next band is the least at one k-point, among the states within 0.1 eV of the edge.", "The moments are held in their order, which a real crystal may have lost at 300 K. Another order, even of nearly the same energy, can halve or double a heavy mass.", "Values are capped at 50 mₑ. A heavier mass is only rough, and the interpolation's noise can make it far too light.", "These masses can depend strongly on the U, and with the same U two codes differed by a quarter in one of our tests. Real carriers in such a crystal may hop as small polarons, which are left out.", "Coordinates of k are in the reciprocal axes of the conventional cell.", "The remaining notes are on the crystal's structure and ground state.", "In our tests on oxides, the gap in r²SCAN with a U missed measured ones by 0.5 eV on average, and was about as often too wide as too narrow.", "r²SCAN+U can choose the wrong magnetic order, or give one to a crystal that really has none."], "caution": "Some of these results are doubtful; see the notes after them.", "values": {"electron_mass_mₑ": 17, "electron_masses_by_direction_mₑ": {"in the ab plane": 19, "along c": 15}, "electron_density_of_states_mass_mₑ": 13, "effective_density_of_conduction_states_at_300_K_per_cm3": 1.1e+21, "conduction_bottom_at": "Γ", "distance_to_the_next_conduction_band_of_its_spin_eV": 0.0, "hole_mass_mₑ": "over 50", "hole_masses_by_direction_mₑ": {"in the ab plane": 48, "along c": "over 50"}, "hole_density_of_states_mass_mₑ": 26, "effective_density_of_valence_states_at_300_K_per_cm3": 3.3e+21, "valence_top_at": "near k = (0.33, 0.07, 1.07)", "distance_to_the_next_valence_band_of_its_spin_eV": 0.0}, "structure": {"cell": {"a": 8.529, "c": 21.72}, "sites": [["Ca", "6a", 0, 0, 0.0003], ["Cr", "6a", 0, 0, 0.1437], ["Ti", "6a", 0, 0, 0.352], ["P", "18b", 0.0007, 0.2894, 0.2477], ["O", "18b", 0.017, 0.2014, 0.1898], ["O", "18b", 0.0289, 0.1894, 0.9145], ["O", "18b", 0.1523, 0.4719, 0.9733], ["O", "18b", 0.166, 0.4801, 0.2501]], "relaxed_in": "r²SCAN+U (U = 1 eV on Cr and 1.4 eV on Ti)", "starting_structure": "a calculated one from the Materials Project"}, "ground_state": {"method": "r²SCAN+U", "program": "dft", "energy_above_hull_meV_per_atom": 0, "magnetic_order": "antiferromagnetic"}, "notes_on_the_results": {"notes": ["Holes, whose edge lies at a point near k = (0.33, 0.07, 1.07): 47.6 mₑ in the ab plane and 61 along c, with a harmonic mean of 51. Their density-of-states mass, with all bands and valleys, is 25.8 mₑ. At the edge's own wavevector, the next band of its spin lies 0.04 eV lower. Among the states within 0.1 eV of the edge, that vertical distance falls to zero.", "A check of the slopes at some points suggests that the interpolation makes the electrons about 10% too heavy."], "on_the_method": {"known_error": "We have no test on magnets or on bands as narrow as its electrons' and holes', whose masses depend strongly on the functional and the U, and whose real carriers often hop as small polarons."}}, "run_times": {"this_property": ["r²SCAN+U single point with band energies, 6 runs (36 atoms, 108 k-points, spin-polarised): from 46 s (bands at 3 k-points) to 8.5 min (bands at 320 k-points) on 16 vCPUs (AMD EPYC), summing to 19 min.", "BoltzTraP2, band interpolation and Boltzmann transport (36 atoms, 18 bands, 109 irreducible k-points): 5 s on 4 vCPUs (AMD EPYC).", "Together these used 5.1 vCPU-hours."]}}